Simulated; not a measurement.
{"formula": "La3CuAg2", "space_group": "Cmmm", "property": "optical response and colour of a metal", "method": {"name": "r²SCAN", "program": "dft", "known_error": "In our tests on 21 metals, its reflectance near 633 nm missed the measured one by 4 percentage points in the median, but by 19 to 28 in copper, TiN and AuAl₂, and in an earlier test by 38 in VN."}, "notes": ["The spectrum is that of independent particles, without local fields or spin–orbit coupling. The free electrons' damping isn't calculated, but taken as 0.1 eV. The transitions between bands are smeared by 0.1 eV, and their lifetimes, which would smooth peaks and dips, are left out.", "A reflectance is a flat surface's at normal incidence, and the colour is that of its mirror reflection in daylight. They and ε are means over polarisations. The film is free-standing and has that mean ε, and the sunlight is AM1.5G. The sphere is far smaller than the wavelength, and a value for a range is a mean over photon energy. The dip is the lowest clear local minimum from 390 to 750 nm, and its place is only rough.", "r²SCAN puts the filled d bands of Ag too high, so any transitions from them begin too low, in a true metal by some tenths of an eV. r²SCAN misplaces the f levels of La, so the transitions from or to them are unreliable.", "The lowest plasmon is taken as the first energy at which ε₁ rises through zero with an ε₂ under 2, or under 5 if that zero is sharp. The strongest peak of energy loss can lie far higher. Over 8 eV ε₁ often grazes zero, so the plasmon can be many eV wide, and another zero could have counted. Its energy hasn't been tested against measurement."], "structure": {"cell": {"a": 5.313, "b": 15.939, "c": 3.754}, "sites": [["La", "2a", 0, 0, 0], ["La", "4i", 0, 0.344, 0], ["Cu", "2c", 0.5, 0, 0.5], ["Ag", "4j", 0, 0.1762, 0.5]], "relaxed_in": "r²SCAN", "starting_structure": "a calculated one from the Alexandria database"}, "values": {"unscreened_plasma_energy_of_free_electrons_eV": 4.36, "least_unscreened_plasma_energy_over_polarisations_eV": 4.04, "polarisation_of_plasmon_and_onset": "along a", "lowest_plasmon_eV": 10.89, "interband_onset_eV": null, "reflectance_percent": {"450 nm": 47, "550 nm": 51, "633 nm": 53, "650 nm": 55}, "permittivity_at_633_nm": {"ε1": -3.8, "ε2": 13}, "dip_in_reflectance": {"wavelength_nm": 570, "reflectance_percent": 50}, "interband_ε2": {"0.5 eV": 59, "0.75 eV": 32, "1 eV": 23, "1.25 eV": 19, "1.5 eV": 16, "2 eV": 12, "3 eV": 7.5, "5 eV": 5.6}, "plasmonic_quality_−ε1/ε2_at_633_nm": 0.29, "colour_CIELAB": {"L*": 77, "a*": -4, "b*": 4, "C*": 6}, "sunlight_absorbed_by_an_opaque_piece_percent": 40, "daylight_through_a_10_nm_film_percent": 32, "width_of_hyperbolic_range_eV": 0.0, "absorption_of_a_small_sphere_in_water_um2_per_um3": {"400 to 700 nm": 25, "700 to 1350 nm": 7.3}, "mean_interband_ε2_from_800_to_2500_nm": 27}, "ground_state": {"method": "r²SCAN", "program": "dft", "energy_above_hull_meV_per_atom": 26, "magnetic_order": "none"}, "notes_on_the_results": {"notes": ["The free electrons' plasma energy is 4.36 eV (4.6 along a, 4.0 along b and 4.5 along c). The plasmon is given for light polarised along a, where the crystal conducts best. That polarisation's ε₁ first rises through zero at 3.75 eV, but with an ε₂ of 6.5 that is too damped to count as a plasmon. The lowest zero that is sharp, or has little loss, is the plasmon at 10.89 eV.", "Up to 8 eV, the mean ε₂ of the transitions between bands has a local peak of 6.9 at 5.7 eV. For light polarised along a, the ε₂ of the transitions between bands is already over 1 at 0.3 eV, the lowest energy that is looked at, so no onset is given. A clear window, in which it stays under 1 just above the plasmon, is looked for only where the plasmon lies under 5 eV.", "The absorption of a small sphere of it in water has no strong, clear peak between 0.5 and 5 eV, but rises to 77 μm² per μm³ by 5 eV. The sphere's plasmon needs ε₁ near −3.5 and a small ε₂.", "From 5.24 eV to 5.35 eV, ε₁ is negative for one polarisation and positive for another, and that is the widest of several such stretches. But to count as hyperbolic it has to be larger in size than ε₂ in both, and no such range is 0.05 eV wide. Within that stretch it comes nearest at 5.26 eV, where ε is 0.02 + 4.9i along a, −0.09 + 5.6i along b and 0.11 + 5.2i along c."]}, "run_times": {"this_property": ["r²SCAN single point with independent-particle optics (6 atoms, 384 k-points, 192-point k-mesh for the optics, 128 bands, k·p interpolation between the k-points): 1.8 min on 4 vCPUs (Intel Xeon)."]}}